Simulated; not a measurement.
{"formula": "BaLaCdTaO6", "space_group": "Cm", "property": "electric field gradients and quadrupole couplings", "method": {"name": "r²SCAN", "program": "dft", "known_error": "In our tests on 74 crystals, 83 quadrupole couplings of various elements lay typically 10% from the measured ones, and within 25% four times in five, though small ones can be far off."}, "notes": ["The gradients are for atoms at rest. Vzz is the tensor's principal value of largest size. A coupling is the size of eQVzz/h, for the isotope's tabulated quadrupole moment Q (Stone, IAEA, INDC(NDS)-0833, 2021). A site's number counts its element's sites in the structure's order.", "Spin–orbit coupling is left out, which can move the gradients at and beside Ta. In our tests it moved some heavy elements' by next to nothing, and Bi's in Bi₂Se₃ by over half.", "The remaining notes are on the crystal's structure and ground state.", "In a wide-gap oxide of Ti, V, Nb, Ta, Mo or W, the gap in r²SCAN is typically 0 to 15% below the measured edge of absorption, by our tests."], "caution": "Some of these results are doubtful; see the notes after them.", "values": {"sites": {"Ba": {"Vzz_1e21_V_per_m2": -10.9, "asymmetry": 0.65, "isotope": "137Ba", "quadrupole_coupling_size_MHz": 62.2, "highest_NQR_line_MHz": 33.2}, "La": {"Vzz_1e21_V_per_m2": -10.1, "asymmetry": 0.34, "Vzz_axis": "along c (towards a neighbouring O)", "isotope": "139La", "quadrupole_coupling_size_MHz": 50.2, "highest_NQR_line_MHz": 10.6}, "Cd": {"Vzz_1e21_V_per_m2": -2.02, "asymmetry": 0.2}, "Ta": {"Vzz_1e21_V_per_m2": -3.86, "asymmetry": 0.34, "isotope": "181Ta", "quadrupole_coupling_size_MHz": 296, "highest_NQR_line_MHz": 62.6}, "O1": {"Vzz_1e21_V_per_m2": 2.74, "asymmetry": 0.16, "isotope": "17O", "quadrupole_coupling_size_MHz": 1.69, "highest_NQR_line_MHz": 0.506}, "O2": {"Vzz_1e21_V_per_m2": -2.51, "asymmetry": 0.01, "isotope": "17O", "quadrupole_coupling_size_MHz": 1.55, "highest_NQR_line_MHz": 0.466}, "O3": {"Vzz_1e21_V_per_m2": 2.93, "asymmetry": 0.52, "isotope": "17O", "quadrupole_coupling_size_MHz": 1.81, "highest_NQR_line_MHz": 0.519}, "O4": {"Vzz_1e21_V_per_m2": 2.18, "asymmetry": 0.93, "isotope": "17O", "quadrupole_coupling_size_MHz": 1.35, "highest_NQR_line_MHz": 0.361}}}, "structure": {"cell": {"a": 10.1, "b": 5.89, "c": 5.916, "beta": 124.93}, "sites": [["Ba", "2a", 0, 0, 0], ["La", "2a", 0.498, 0, 0.4728], ["Cd", "2a", 0.2508, 0, 0.7444], ["Ta", "2a", 0.7494, 0, 0.2474], ["O", "2a", 0.5193, 0, 0.899], ["O", "2a", 0.9775, 0, 0.545], ["O", "4b", 0.1904, 0.2793, 0.4349], ["O", "4b", 0.2966, 0.2463, 0.0833]], "relaxed_in": "r²SCAN", "starting_structure": "a calculated one from the Alexandria database"}, "ground_state": {"method": "r²SCAN", "program": "dft", "energy_above_hull_meV_per_atom": 32, "magnetic_order": "none"}, "notes_on_the_results": {"notes": ["Where the asymmetry is near 1, Vzz's sign and axis say little."]}, "run_times": {"this_property": ["r²SCAN single point with electric field gradients (10 atoms, 294 k-points): 17 s on 4 vCPUs (AMD EPYC)."]}}